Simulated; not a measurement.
{"formula": "NbVRh6", "space_group": "P4/mmm", "property": "relaxed structure and formation energy", "method": {"name": "r²SCAN", "program": "dft", "known_error": "On alloys and other crystals with few anions or none in our tests, it missed measured formation enthalpies by 0.05 eV per atom and volumes by 1.5% on average. Its competing phases and elements may have used any of our builds. Put on one zero, their energies agreed within 0.13 meV per atom in nine of ten, but about one magnetic run in fifty ended in another state."}, "notes": ["A learned potential took the relaxation's first steps, and DFT finished it. No distortion of lower symmetry was looked for, except any that an order of spins or orbitals brings, so the crystal may be unstable against one.", "The hull is built from a list of measured and predicted phases of these elements, in the same method. Most of those were relaxed by a learned potential and then loosely by DFT, which in a few left the potential's cell as it was.", "In our tests the cohesive energies of 22 transition metals missed by 0.4 eV per atom on average, and a compound carries its elements' errors in proportion.", "The states at the Fermi level are averaged over about 0.1 eV.", "A label such as Rh1 counts that element's sites, in the structure's order.", "The formation energy is relative to bcc Nb, bcc V and fcc Rh.", "Our list of phases has no other structure of this formula, so none was compared."], "values": {"formation_energy_eV_per_atom": -0.489, "energy_above_hull_meV_per_atom": 14, "cohesive_energy_eV_per_atom": 5.96, "band_gap_eV": 0.0, "states_at_fermi_level_per_eV_per_atom": 0.51, "unenhanced_sommerfeld_coefficient_mJ_per_K2_per_mol_of_atoms": 1.2, "density_g_per_cm3": 11.33, "volume_Å3_per_atom": 13.95, "magnetic_order": "none", "dimensions_of_bonding": 3, "is_polar": false, "nearest_neighbours_Å": {"Rh–Rh": 2.66, "V–Rh": 2.66, "Nb–Rh": 2.7}, "neighbours": {"Nb": "12 Rh (4 at 2.70 and 8 at 2.74 Å) [cuboctahedron]", "V": "12 Rh (8 at 2.66 and 4 at 2.70 Å) [cuboctahedron]", "Rh1": "4 Nb at 2.70 Å and 8 Rh at 2.74 Å [cuboctahedron]", "Rh2": "8 Rh at 2.66 Å and 4 V at 2.70 Å [cuboctahedron]", "Rh3": "2 V at 2.66 Å, 8 Rh (2 at 2.66, 4 at 2.70 and 2 at 2.74 Å) and 2 Nb at 2.74 Å [cuboctahedron]"}, "shortest_distances_of_other_pairs_Å": {"Nb–V": 3.82, "Nb–Nb": 3.82, "V–V": 3.82}, "lowest_mixture_of_other_formulas": [{"formula": "NbRh3", "space_group": "P6_3/mmc", "share_of_atoms": 0.5, "formation_energy_eV_per_atom": -0.582, "structure_is_from": "the Materials Project"}, {"formula": "VRh3", "space_group": "P6_3/mmc", "share_of_atoms": 0.5, "formation_energy_eV_per_atom": -0.424, "structure_is_from": "the Materials Project"}], "energy_above_that_mixture_meV_per_atom": 14}, "structure": {"cell": {"a": 3.823, "c": 7.637}, "sites": [["Nb", "1a", 0, 0, 0], ["V", "1b", 0, 0, 0.5], ["Rh", "1c", 0.5, 0.5, 0], ["Rh", "1d", 0.5, 0.5, 0.5], ["Rh", "4i", 0, 0.5, 0.2572]], "relaxed_in": "r²SCAN", "before_relaxation": {"source": "a calculated one from the Alexandria database", "space_group": "P4/mmm", "cell": {"a": 3.86, "c": 7.713}, "sites": [["Nb", "1a", 0, 0, 0], ["V", "1b", 0, 0, 0.5], ["Rh", "1c", 0.5, 0.5, 0], ["Rh", "1d", 0.5, 0.5, 0.5], ["Rh", "4i", 0, 0.5, 0.2573]]}}, "notes_on_the_results": {"notes": ["The VRh₃ in the mixture lies 9 meV per atom below a measured form, which is in space group Pm-3m (COD 1523066).", "No lower state came from starting with parallel or opposed spins."]}, "run_times": {"relaxation_and_ground_state": ["The learned potential PET-OMat, first guess at the structure, which DFT may not use (8 atoms): 8 s on 4 vCPUs (AMD EPYC).", "r²SCAN single point, 12 runs: from 7 s (8 atoms, 294 k-points, light settings) to 29 s (16 atoms, 196 k-points, spin-polarised, light settings) on 4 vCPUs (AMD EPYC), summing to 2.8 min.", "r²SCAN single point (16 atoms, 192 k-points, spin-polarised, light settings): 13 s on 16 vCPUs (AMD EPYC).", "r²SCAN relaxation (8 atoms, 384 k-points, 5 steps): 15 s on 4 vCPUs (AMD EPYC).", "r²SCAN single point with band energies (8 atoms, 384 k-points, bands at 175 k-points): 15 s on 4 vCPUs (AMD EPYC).", "Together these used 17 vCPU-minutes."]}}